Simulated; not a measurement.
{"formula": "HfZrAuN", "space_group": "Cmcm", "property": "optical response and colour of a metal", "method": {"name": "r²SCAN", "program": "dft", "known_error": "In our tests on 21 metals, its reflectance near 633 nm missed the measured one by 4 percentage points in the median, but by 19 to 28 in copper, TiN and AuAl₂, and in an earlier test by 38 in VN."}, "notes": ["The spectrum is that of independent particles, without local fields or spin–orbit coupling. The free electrons' damping isn't calculated, but taken as 0.1 eV. The transitions between bands are smeared by 0.1 eV, and their lifetimes, which would smooth peaks and dips, are left out.", "A reflectance is a flat surface's at normal incidence, and the colour is that of its mirror reflection in daylight. They and ε are means over polarisations. The film is free-standing and has that mean ε, and the sunlight is AM1.5G. The sphere is far smaller than the wavelength, and a value for a range is a mean over photon energy.", "r²SCAN puts the filled d bands of Au too high, so any transitions from them begin too low, in a true metal by some tenths of an eV.", "The lowest plasmon is taken as the first energy at which ε₁ rises through zero with an ε₂ under 2, or under 5 if that zero is sharp. The strongest peak of energy loss can lie far higher. Over 8 eV ε₁ often grazes zero, so the plasmon can be many eV wide, and another zero could have counted. Its energy hasn't been tested against measurement."], "values": {"unscreened_plasma_energy_of_free_electrons_eV": 3.38, "least_unscreened_plasma_energy_over_polarisations_eV": 2.64, "polarisation_of_plasmon_and_onset": "along a", "lowest_plasmon_eV": 15.03, "interband_onset_eV": null, "reflectance_percent": {"450 nm": 48, "550 nm": 56, "633 nm": 56, "650 nm": 57}, "permittivity_at_633_nm": {"ε1": -0.73, "ε2": 22}, "interband_ε2": {"0.5 eV": 40, "0.75 eV": 38, "1 eV": 31, "1.25 eV": 27, "1.5 eV": 29, "2 eV": 21, "3 eV": 12, "5 eV": 8.5}, "plasmonic_quality_−ε1/ε2_at_633_nm": 0.03, "colour_CIELAB": {"L*": 79, "a*": -1, "b*": 6, "C*": 7}, "sunlight_absorbed_by_an_opaque_piece_percent": 44, "daylight_through_a_10_nm_film_percent": 24, "width_of_hyperbolic_range_eV": 0.0, "absorption_of_a_small_sphere_in_water_um2_per_um3": {"400 to 700 nm": 17, "700 to 1350 nm": 4.5}, "mean_interband_ε2_from_800_to_2500_nm": 32}, "structure": {"cell": {"a": 3.247, "b": 17.19, "c": 4.515}, "sites": [["Hf", "4c", 0, 0.2115, 0.25], ["Zr", "4c", 0, 0.3927, 0.25], ["Au", "4c", 0, 0.0466, 0.25], ["N", "4c", 0, 0.7998, 0.25]], "relaxed_in": "r²SCAN", "starting_structure": "a calculated one from the Open Quantum Materials Database"}, "ground_state": {"method": "r²SCAN", "program": "dft", "energy_above_hull_meV_per_atom": 0, "magnetic_order": "none"}, "notes_on_the_results": {"notes": ["The free electrons' plasma energy is 3.38 eV (4.1 along a, 2.6 along b and 3.2 along c). The plasmon is given for light polarised along a, where the crystal conducts best. That polarisation's ε₁ first rises through zero at 0.65 eV, but with an ε₂ of 50 that is too damped to count as a plasmon. The lowest zero that is sharp, or has little loss, is the plasmon at 15.03 eV.", "For light polarised along a, the ε₂ of the transitions between bands is already over 1 at 0.3 eV, the lowest energy that is looked at, so no onset is given. A clear window, in which it stays under 1 just above the plasmon, is looked for only where the plasmon lies under 5 eV.", "At 633 nm, by axis, ε is −4.6 + 18i along a, 1.1 + 26i along b and 1.3 + 22i along c. Depending on the polarisation, it reflects 57% along a, 57% along b and 54% along c, a contrast of 3 points.", "The absorption of a small sphere of it in water has no strong, clear peak between 0.5 and 5 eV, but rises to 47 μm² per μm³ by 5 eV. The sphere's plasmon needs ε₁ near −3.5 and a small ε₂.", "From 0.79 eV to 2.25 eV, ε₁ is negative for one polarisation and positive for another, and that is the widest of several such stretches. But to count as hyperbolic it has to be larger in size than ε₂ in both, and no such range is 0.05 eV wide. Within that stretch it comes nearest at 1.74 eV, where ε is −6.3 + 22i along a, 1.8 + 30i along b and 7.0 + 25i along c."]}, "run_times": {"this_property": ["r²SCAN single point with independent-particle optics (8 atoms, 450 k-points, 225-point k-mesh for the optics, 123 bands, k·p interpolation between the k-points): 89 s on 4 vCPUs (AMD EPYC)."]}}